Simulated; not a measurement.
{"film": "amorphous InGaZnO₄ of low density (5.24 g/cm³)", "defect": "none", "method": "Plane-wave PAW DFT in VASP 6.6.1, with the potentials In_d, Ga_d_GW, Zn, O and H, at 450 eV, in a periodic amorphous cell of about 72 metal atoms, made self-consistent at the one k-point (¼, ¼, ¼). Each run begins with a rough one in PBEsol, which in a charged cell gives a BRMIX warning, as it starts from neutral atoms. Every run is a single point at a structure that r²SCAN relaxed in our DFT code, in a cell that a learned potential had quenched. r²SCAN and LAK are meta-GGAs, and HSE06 is a screened hybrid. A quadrupole coupling, as NMR sees it, is C_Q = eQV_zz/h, where V_zz is the largest principal value in size of the electric field gradient at the nucleus, with the atoms at rest and no spin. η is that tensor's asymmetry, from 0 to 1, and near 1 the sign of C_Q means little. Q is 2.85783 for ²H, −25.58 for ¹⁷O, 772 for ¹¹⁵In, 107 for ⁷¹Ga and 122 for ⁶⁷Zn, in mb (Pyykkö, Mol. Phys. 116, 1328, 2018), the last good to 8%. The cores are frozen, so their polarisation is left out. Semicore r²SCAN frees the s and p shells under the metals' d shells, with their _sv_GW potentials at 520 eV. In, Ga and Zn count as bonded to O within 2.65, 2.35 and 2.5 Å, and to H within 2.45, 2.2 and 2.25, and H to O within 1.3.", "film's_making": "The film is modelled by 8 cubic, periodic and stoichiometric cells of 168 atoms, with no surface and no hydrogen of their own. A learned potential cooled each from a melt, at 10 K/ps from 1,900 to 700 K, in a swollen box that it then released, which left it less dense, with wider voids. r²SCAN relaxed the cells to zero pressure, though a cube keeps a shear stress of about 1 GPa, and aged them: it put a vacancy (neutral, and +2) or a proton at each O, or a hydride beside each metal atom, relaxed, undid that and relaxed again, and kept any form that was over 0.04 eV lower with no O–O or metal–metal bond. A wider search can still find lower ones. A sputtered or ALD film isn't made so, and its structure may differ.", "known_errors": "Against PySCF's r²SCAN with all electrons in 11 small molecules, the gradients at In, Ga and Zn were on average 10 to 12% too small with the usual potentials, and 2 to 4% with semicore ones, which free the next s and p shells. With either they were about 4% too small at O, and 3% too large at H. In four cells of amorphous InGaZnO₄, semicore potentials raised In's by 10%, Ga's by 9% and Zn's by 4%. No value here is corrected for that. In five defects' cells with the usual potentials, a cutoff of 600 eV or four k-points moved an element's in r²SCAN by under 1% on average. No larger cell was tried, and no second code has repeated a film.", "lab_check": "Against seven measured couplings of Zn, Ga and O in crystalline oxides and hydroxides, r²SCAN's median miss was 20%, which misses our bar of 15%, LAK's 20% and HSE06's 18%. r²SCAN's were 20 to 26% too small at three Ga, 43% at the one Zn, and up to 17% too large at three O. With semicore potentials, which we tried afterwards, its median miss was 18%. We found none at In or H, or in a film.", "series": "Quadrupole couplings: perfect cells of amorphous InGaZnO₄ of low density (5.24 g/cm³)", "cell": {"name": "cell 4", "atoms": "In24 Ga24 Zn24 O96", "side_Å": 13.5, "film's_density_g/cm³": 5.24}, "¹¹⁵In": {"columns": "the atom (and its neighbours), its shortest and longest bonds in Å, C_Q in MHz in r²SCAN, LAK, HSE06 and semicore r²SCAN, and η in r²SCAN", "rows": ["0 (6 O) 2.09 2.63 -118 -117 -125 -130 0.67", "1 (5 O) 2.10 2.23 315 309 331 341 0.44", "2 (5 O) 2.05 2.19 167 164 174 183 0.88", "3 (5 O) 1.99 2.35 -220 -219 -235 -233 0.98", "4 (5 O) 2.08 2.16 117 115 120 142 0.66", "5 (5 O) 2.07 2.14 149 148 157 168 0.28", "6 (5 O) 2.01 2.28 -244 -240 -261 -254 0.91", "7 (5 O) 2.03 2.18 -171 -167 -180 -172 0.84", "8 (5 O) 2.08 2.21 290 284 306 319 0.54", "9 (5 O) 2.06 2.23 -156 -155 -164 -178 0.80", "10 (4 O) 2.01 2.11 289 282 307 319 0.93", "11 (6 O) 2.11 2.44 212 211 223 221 0.82", "12 (6 O) 2.06 2.49 219 218 232 229 0.71", "13 (5 O) 2.06 2.20 148 146 154 169 0.91", "14 (4 O) 2.02 2.17 328 321 344 369 0.74", "15 (5 O) 2.05 2.20 -155 -153 -163 -166 0.82", "16 (6 O) 2.04 2.44 336 333 352 364 0.91", "17 (5 O) 2.06 2.27 -229 -227 -246 -245 0.12", "18 (5 O) 2.02 2.36 147 144 155 161 0.55", "19 (5 O) 2.04 2.31 -372 -368 -398 -405 0.57", "20 (5 O) 2.04 2.64 -269 -266 -285 -280 0.78", "21 (5 O) 2.04 2.14 213 211 225 242 0.49", "22 (5 O) 2.05 2.64 -215 -212 -230 -235 0.95", "23 (5 O) 2.09 2.22 224 220 236 242 0.56"], "mean_size_of_C_Q_MHz": {"all": {"r²SCAN": 221, "LAK": 218, "HSE06": 234, "semicore r²SCAN": 240}, "the 18 with 5 O": {"r²SCAN": 211, "LAK": 208, "HSE06": 223, "semicore r²SCAN": 230}, "the 4 with 6 O": {"r²SCAN": 221, "LAK": 220, "HSE06": 233, "semicore r²SCAN": 236}}}, "⁷¹Ga": {"columns": "the atom (and its neighbours), its shortest and longest bonds in Å, C_Q in MHz in r²SCAN, LAK, HSE06 and semicore r²SCAN, and η in r²SCAN", "rows": ["24 (4 O) 1.82 1.89 14.0 14.0 14.4 15.6 0.61", "25 (4 O) 1.81 1.90 18.3 18.4 19.1 20.1 0.96", "26 (4 O) 1.83 1.89 -8.3 -8.3 -8.7 -9.3 0.47", "27 (4 O) 1.81 1.88 14.6 14.6 15.0 15.6 0.65", "28 (4 O) 1.81 1.86 16.0 16.1 16.5 17.4 0.41", "29 (4 O) 1.83 1.87 11.7 12.0 12.0 12.3 0.51", "30 (4 O) 1.82 1.87 13.9 14.0 14.4 15.9 0.60", "31 (4 O) 1.82 1.87 25.5 25.6 26.5 27.9 0.22", "32 (4 O) 1.81 1.90 18.2 18.1 19.0 19.3 0.55", "33 (5 O) 1.84 2.08 11.1 11.3 11.5 11.5 0.69", "34 (4 O) 1.80 1.91 18.2 18.2 18.8 19.9 0.36", "35 (4 O) 1.79 1.89 15.5 15.6 16.1 16.9 0.78", "36 (4 O) 1.82 1.86 16.8 16.8 17.5 18.6 0.65", "37 (4 O) 1.78 1.92 -26.4 -26.5 -27.8 -29.0 0.62", "38 (4 O) 1.84 1.86 8.2 8.2 8.5 9.6 0.38", "39 (4 O) 1.82 1.89 12.5 12.5 12.8 13.4 0.57", "40 (4 O) 1.82 1.92 21.4 21.4 22.1 23.2 0.11", "41 (4 O) 1.80 1.93 24.8 24.9 25.9 27.0 0.25", "42 (5 O) 1.85 2.13 19.9 19.9 20.4 22.4 0.52", "43 (4 O) 1.81 1.87 -12.1 -12.3 -12.6 -12.6 0.36", "44 (4 O) 1.82 1.90 -9.3 -9.3 -9.6 -10.7 0.90", "45 (4 O) 1.82 1.88 14.6 14.6 15.1 16.0 0.68", "46 (4 O) 1.83 1.89 15.5 15.6 16.0 16.6 0.43", "47 (4 O) 1.82 1.87 12.9 12.7 13.4 14.1 0.72"], "mean_size_of_C_Q_MHz": {"all": {"r²SCAN": 15.8, "LAK": 15.9, "HSE06": 16.4, "semicore r²SCAN": 17.3}, "the 22 with 4 O": {"r²SCAN": 15.9, "LAK": 15.9, "HSE06": 16.4, "semicore r²SCAN": 17.3}}}, "⁶⁷Zn": {"columns": "the atom (and its neighbours), its shortest and longest bonds in Å, C_Q in MHz in r²SCAN, LAK, HSE06 and semicore r²SCAN, and η in r²SCAN", "rows": ["48 (4 O) 1.90 2.23 34.6 35.3 35.0 36.5 0.60", "49 (4 O) 1.92 2.09 19.1 19.3 19.5 20.9 0.71", "50 (4 O) 1.92 2.11 -18.4 -18.8 -19.1 -18.6 0.85", "51 (5 O) 2.01 2.13 22.3 22.9 22.7 22.4 0.55", "52 (4 O) 1.96 2.02 14.0 14.4 14.2 15.1 0.90", "53 (3 O) 1.84 1.90 54.9 55.7 55.7 56.1 0.19", "54 (4 O) 1.95 2.18 24.9 25.6 25.2 26.0 0.26", "55 (4 O) 1.85 2.15 -33.5 -33.6 -35.3 -34.5 0.58", "56 (4 O) 1.94 2.06 12.0 12.3 12.5 11.9 0.56", "57 (4 O) 1.92 2.06 26.2 26.8 26.5 27.3 0.34", "58 (4 O) 1.85 2.10 28.7 29.1 29.2 29.5 0.86", "59 (4 O) 1.93 2.04 17.5 17.6 17.7 17.4 0.77", "60 (4 O) 1.94 2.07 20.3 20.8 20.7 20.5 0.62", "61 (4 O) 1.86 2.05 -25.5 -25.5 -26.6 -25.9 0.04", "62 (3 O) 1.89 1.89 55.9 56.8 56.2 58.3 0.06", "63 (4 O) 1.92 2.18 31.9 32.5 32.3 32.2 0.13", "64 (4 O) 1.90 2.07 16.1 16.2 16.6 16.4 0.33", "65 (4 O) 1.91 2.08 -8.2 -8.3 -8.6 -8.3 0.84", "66 (4 O) 1.89 2.02 20.0 20.3 20.3 20.0 0.96", "67 (4 O) 1.91 2.09 17.4 17.6 17.9 17.9 0.82", "68 (4 O) 1.91 2.06 21.3 21.8 21.6 21.5 0.76", "69 (4 O) 1.88 1.98 19.4 19.8 19.8 18.8 0.51", "70 (4 O) 1.94 2.06 22.9 23.3 23.1 24.0 0.42", "71 (4 O) 1.88 2.07 -28.9 -28.8 -30.8 -29.2 0.55"], "mean_size_of_C_Q_MHz": {"all": {"r²SCAN": 24.7, "LAK": 25.1, "HSE06": 25.3, "semicore r²SCAN": 25.4}, "the 21 with 4 O": {"r²SCAN": 21.9, "LAK": 22.3, "HSE06": 22.5, "semicore r²SCAN": 22.5}}}, "¹⁷O": {"columns": "the atom (and its neighbours), its shortest and longest bonds in Å, C_Q in MHz in r²SCAN, LAK, HSE06 and semicore r²SCAN, and η in r²SCAN", "rows": ["72 (InGaZn) 1.89 2.05 4.78 4.43 5.00 4.78 0.89", "73 (InGa2) 1.89 2.19 5.36 4.88 5.63 5.38 0.34", "74 (In2Ga) 1.82 2.12 5.65 5.19 5.95 5.65 0.41", "75 (Ga2Zn) 1.83 2.06 4.43 4.14 4.53 4.43 0.42", "76 (In2Zn2) 1.97 2.23 -2.04 -2.00 -2.06 -2.02 0.88", "77 (In3Zn) 2.01 2.23 3.12 2.75 3.36 3.12 0.18", "78 (In2GaZn) 1.93 2.28 -1.64 -1.48 -1.77 -1.63 0.08", "79 (InGaZn) 1.81 2.08 6.24 5.80 6.47 6.23 0.40", "80 (In3Ga) 1.85 2.64 2.96 2.77 3.12 2.96 0.91", "81 (InGaZn) 1.84 2.13 4.10 3.85 4.27 4.10 0.55", "82 (In2Ga) 1.85 2.14 -3.32 -3.01 -3.50 -3.33 0.91", "83 (InGaZn) 1.80 2.11 4.73 4.31 4.94 4.72 0.48", "84 (In2Zn) 1.92 2.13 6.19 5.80 6.41 6.17 0.15", "85 (Ga3) 1.87 1.91 5.69 5.36 5.87 5.70 0.18", "86 (Ga2Zn) 1.82 2.07 3.54 3.23 3.67 3.55 0.69", "87 (InGaZn) 1.87 2.10 4.27 3.86 4.48 4.28 0.32", "88 (InZn2) 1.85 2.04 4.35 4.00 4.56 4.37 0.41", "89 (In3) 2.02 2.10 4.72 4.05 5.04 4.71 0.56", "90 (In2Ga) 1.83 2.19 3.31 3.09 3.44 3.32 0.64", "91 (Ga2Zn) 1.83 1.89 4.68 4.33 4.90 4.69 0.28", "92 (InGaZn) 1.80 2.05 -5.37 -4.99 -5.60 -5.37 0.69", "93 (Ga2Zn) 1.86 2.04 6.23 5.78 6.40 6.24 0.31", "94 (Ga2Zn) 1.83 1.95 5.36 4.94 5.60 5.38 0.23", "95 (InGaZn) 1.87 2.11 4.36 4.06 4.56 4.35 0.28", "96 (In2Ga) 1.79 2.11 5.75 5.28 5.98 5.76 0.57", "97 (In2Zn2) 1.95 2.21 -2.12 -1.97 -2.22 -2.10 0.27", "98 (InGa2) 1.84 2.09 5.22 4.77 5.46 5.22 0.30", "99 (InZn2) 1.89 2.07 6.03 5.68 6.23 6.01 0.17", "100 (InGa2) 1.85 2.18 6.17 5.70 6.43 6.18 0.18", "101 (In2Ga) 1.81 2.18 3.78 3.48 3.94 3.79 0.47", "102 (Ga2Zn) 1.83 1.94 4.89 4.50 5.09 4.90 0.67", "103 (InGaZn) 1.80 2.06 5.04 4.58 5.25 5.03 0.31", "104 (In2Zn2) 1.94 2.41 2.62 2.43 2.73 2.61 0.34", "105 (InZn3) 2.05 2.09 2.86 -2.67 -3.05 2.85 0.99", "106 (In2Ga) 1.82 2.24 5.29 4.83 5.56 5.31 0.64", "107 (In2Ga) 1.82 2.15 5.17 4.58 5.45 5.15 0.58", "108 (Ga2Zn) 1.82 1.96 4.27 3.93 4.44 4.27 0.56", "109 (In2Ga) 1.83 2.13 5.14 4.63 5.41 5.13 0.61", "110 (InGaZn) 1.82 2.07 5.49 5.08 5.69 5.48 0.35", "111 (In3Zn) 1.94 2.44 2.21 1.95 -2.38 2.19 0.98", "112 (In3Zn) 2.04 2.16 -0.83 -0.71 -0.98 -0.83 0.05", "113 (In2Ga) 1.82 2.14 4.92 4.43 5.21 4.92 0.75", "114 (In2Zn2) 2.01 2.20 3.06 2.86 3.15 3.04 0.46", "115 (InGaZn) 1.86 2.17 6.12 5.70 6.31 6.11 0.61", "116 (Ga2Zn) 1.83 2.03 -4.06 -3.72 -4.26 -4.07 0.93", "117 (GaZn2) 1.83 1.95 5.08 4.57 5.28 5.09 0.14", "118 (In2Zn) 1.97 2.10 4.79 4.26 5.07 4.77 0.97", "119 (In2Ga) 1.90 2.12 3.62 3.36 3.71 3.60 0.60", "120 (In2Ga) 1.84 2.22 5.92 5.42 6.23 5.93 0.47", "121 (InGa2) 1.81 2.20 5.27 4.82 5.51 5.29 0.51", "122 (In2GaZn) 1.87 2.27 -3.06 -2.92 -3.13 -3.08 0.44", "123 (Ga2Zn) 1.84 1.95 5.66 5.30 5.85 5.67 0.34", "124 (In2Zn2) 2.02 2.23 1.57 1.48 1.64 1.56 0.46", "125 (GaZn2) 1.87 1.91 5.06 4.83 5.14 5.04 0.04", "126 (GaZn3) 1.90 2.00 1.61 1.34 1.72 1.61 0.46", "127 (Ga2Zn) 1.87 2.02 4.34 4.00 4.54 4.34 0.60", "128 (In4) 2.12 2.49 3.19 3.00 3.35 3.15 0.87", "129 (InZn2) 1.92 2.04 3.53 3.15 -3.73 3.52 0.98", "130 (GaZn2) 1.84 1.92 5.35 4.96 5.51 5.35 0.23", "131 (InGaZn) 1.85 2.08 5.48 5.06 5.70 5.47 0.36", "132 (In2Ga) 1.83 2.18 5.23 4.81 5.50 5.24 0.06", "133 (In2Ga2) 1.89 2.63 2.54 2.35 2.66 2.54 0.67", "134 (In2Ga) 1.82 2.44 5.97 5.53 6.23 5.98 0.34", "135 (In2GaZn) 1.87 2.18 1.98 1.86 2.08 1.99 0.96", "136 (InGaZn2) 1.90 2.13 1.73 1.49 1.89 1.73 0.71", "137 (InZn3) 1.96 2.14 2.26 2.07 2.35 2.25 0.88", "138 (Ga2Zn) 1.81 1.99 4.99 4.67 5.13 5.01 0.52", "139 (In2Zn) 1.94 2.23 4.47 4.09 4.71 4.47 0.78", "140 (In2Zn) 1.86 2.09 -4.99 -4.59 -5.29 -4.96 0.82", "141 (InGa2) 1.86 2.03 5.20 4.77 5.34 5.18 0.35", "142 (Ga2Zn) 1.86 2.02 5.00 4.56 5.23 5.00 0.65", "143 (InZn2) 1.94 2.06 5.27 4.87 5.53 5.27 0.62", "144 (In2Ga) 1.81 2.07 5.19 4.80 5.43 5.19 0.22", "145 (InGaZn2) 1.90 2.15 -2.52 -2.39 -2.54 -2.52 0.27", "146 (In2GaZn) 1.87 2.43 -2.41 -2.30 -2.46 -2.40 0.69", "147 (In2Ga) 1.82 2.18 4.94 4.54 5.17 4.92 0.93", "148 (Ga2Zn) 1.84 1.89 5.05 4.66 5.21 5.07 0.50", "149 (In3) 2.04 2.11 5.09 4.57 5.44 5.07 0.34", "150 (Ga2Zn2) 1.85 2.13 3.22 3.01 3.33 3.21 0.26", "151 (InGaZn) 1.78 2.31 5.12 4.65 5.33 5.12 0.70", "152 (Ga2Zn) 1.84 1.92 5.31 4.93 5.51 5.33 0.22", "153 (InGa2) 1.83 2.14 3.79 3.51 3.93 3.82 0.24", "154 (Ga2Zn) 1.84 2.04 6.11 5.73 6.29 6.13 0.29", "155 (InGaZn2) 1.92 2.11 1.52 1.42 1.56 1.51 0.53", "156 (In2GaZn) 1.87 2.36 2.97 2.85 3.03 2.96 0.41", "157 (GaZn3) 1.83 2.15 3.30 2.95 3.44 3.30 0.77", "158 (InGaZn) 1.84 2.11 5.85 5.35 6.08 5.85 0.10", "159 (InZn2) 1.90 1.99 4.98 4.59 5.21 4.97 0.38", "160 (In2Zn2) 1.91 2.22 2.75 2.45 2.93 2.74 0.60", "161 (InGa2) 1.83 2.07 4.68 4.25 4.93 4.70 0.50", "162 (In2Zn2) 2.09 2.18 3.50 3.08 3.75 3.50 0.62", "163 (GaZn3) 1.82 2.09 -2.92 -2.76 -3.05 -2.92 0.84", "164 (InGaZn) 1.84 2.20 3.78 3.45 3.96 3.79 0.38", "165 (In2Zn) 1.94 2.16 3.45 3.12 3.72 3.46 0.64", "166 (InGa2) 1.81 2.64 4.33 4.06 4.51 4.34 0.64", "167 (In2Ga) 1.83 2.14 5.32 4.98 5.52 5.31 0.31"], "mean_size_of_C_Q_MHz": {"all": {"r²SCAN": 4.26, "LAK": 3.92, "HSE06": 4.45, "semicore r²SCAN": 4.26}, "the 69 with 3 metals": {"r²SCAN": 4.96, "LAK": 4.56, "HSE06": 5.17, "semicore r²SCAN": 4.96}, "the 27 with 4 metals": {"r²SCAN": 2.46, "LAK": 2.27, "HSE06": 2.58, "semicore r²SCAN": 2.46}}}, "run_times": ["r²SCAN ground state, with core levels and field gradients, in VASP (168 atoms): 655 s on 16 vCPUs (AMD EPYC).", "LAK ground state, with core levels and field gradients, in VASP (168 atoms): 850 s on 16 vCPUs (AMD EPYC).", "HSE06 ground state, with core levels and field gradients, in VASP (168 atoms): 3,078 s on 16 vCPUs (AMD EPYC).", "semicore r²SCAN ground state, with core levels and field gradients, in VASP (168 atoms): 2,167 s on 16 vCPUs (Intel Xeon)."]}